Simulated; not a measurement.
{"formula": "Mg4NCl5", "space_group": "C2/m", "property": "refractive index and optical absorption", "method": {"name": "r²SCAN+rVV10 by independent particles, moved to HSE06's gap, without excitons, local fields, phonons or spin–orbit coupling", "program": "dft", "known_error": "In our tests on 54 crystals with direct gaps over 1.2 eV, it missed the refractive index measured below the gap by 3% on average, while Abbe numbers were about a quarter too high, and absorption near the edge was often only half the measured."}, "notes": ["Local fields would lower the index and the absorption most for light polarised perpendicular to its layers. In our tests on four layered semiconductors, that index less the one within the layers was 0.2 to 0.6 too high, so a large birefringence may be half the real one, and a small one many times too small or of the wrong sign.", "The onsets rest on HSE06's gap, which is too narrow in such halides, and leave out excitons, which lower a real edge and so take back part of that error. In our tests on five, that gap lay from 1.5 eV under the measured edge of absorption to 0.3 above it.", "The remaining notes are on the crystal's structure and ground state.", "The gap of a halide in r²SCAN+rVV10 is typically 25 to 35% too narrow, by our tests."], "structure": {"cell": {"a": 15.714, "b": 3.425, "c": 6.944, "beta": 103.22}, "sites": [["Mg", "4i", 0.1385, 0, 0.0747], ["Mg", "4i", 0.4988, 0, 0.7907], ["N", "2a", 0, 0, 0], ["Cl", "2c", 0, 0, 0.5], ["Cl", "4i", 0.3348, 0, 0.1609], ["Cl", "4i", 0.3365, 0, 0.6712]], "relaxed_in": "r²SCAN+rVV10", "starting_structure": "a calculated one from the Alexandria database"}, "values": {"refractive_index_at_long_wavelengths": 1.83, "electronic_permittivity": 3.36, "refractive_index_at_589_nm": 1.86, "refractive_index_at_589_nm_by_polarisation": {"at 33° from a": 1.85, "along b": 1.87, "at 20° from c": 1.87}, "birefringence_at_long_wavelengths": 0.017, "birefringence_at_589_nm": 0.019, "abbe_number": 40, "onset_of_direct_absorption_at_1_per_μm_eV": 4.95, "onset_above_band_gap_eV": 0.13, "onset_of_direct_absorption_at_10_per_μm_eV": 5.74, "direct_absorption_at_589_nm_per_μm": 0, "efficiency_of_an_ideal_solar_cell_0.5_μm_thick_by_direct_absorption_percent": 0.0}, "ground_state": {"method": "r²SCAN+rVV10", "program": "dft", "energy_above_hull_meV_per_atom": 32, "magnetic_order": "none"}, "notes_on_the_results": {"notes": ["Every transition is moved up by 0.57 eV, which makes the least direct gap 4.82 eV, as in HSE06. That is also its band gap.", "The transition across r²SCAN+rVV10's least direct gap, at Γ, is allowed: its Kane energy 2|p|²/m is 1.93 eV, as a mean over polarisations.", "Some polarisation reaches 1 per μm at 4.84 eV, and at 5.56 eV all of them do, a spread of 0.72 eV. The first polarisation lies along b and the last nearly perpendicular to the bc plane, 90° apart.", "Up to 12 eV, the mean ε₂, smoothed by 0.1 eV, has peaks of 1.8 at 6.8 eV and 6.0 at 11.2 eV."]}, "run_times": {"this_property": ["HSE06 single point with band energies (10 atoms, 36 k-points, bands at 3 k-points): 10 s on 16 vCPUs (Intel Xeon).", "r²SCAN+rVV10 single point with independent-particle optics (10 atoms, 96 k-points, 77 bands, k·p interpolation between the k-points): 29 s on 4 vCPUs (Intel Xeon).", "r²SCAN+rVV10 single point with independent-particle optics (10 atoms, 96 k-points, 1 k-point for the optics, 20 empty bands): 19 s on 4 vCPUs (Intel Xeon).", "Together these used 5.9 vCPU-minutes."]}}